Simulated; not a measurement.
{"formula": "MgBeS2", "space_group": "I-42d", "property": "Seebeck coefficient against doping and temperature", "of": {"carriers": "electrons"}, "method": {"name": "Boltzmann equation at a constant relaxation time, on r²SCAN's bands with spin–orbit coupling", "program": "The DFT code and BoltzTraP2 26.3.1", "known_error": "In our only tests with gaps over 1 eV in r²SCAN, on three oxides and TiCoSb, whose gaps reach 2.2 eV, it fell short of all 14 measured coefficients, typically by a third."}, "notes": ["BoltzTraP2 interpolated the bands from 155 k-points that symmetry leaves distinct, and misses further points near the edges by about 1 meV.", "Each mass is that of one parabolic band with as many electrons and the same conductivity or Seebeck coefficient.", "The values without an axis are for grains of all orientations side by side.", "While one sign of carrier conducts, the coefficient depends on how the relaxation time changes with energy, and not on its length. The second set of values has scattering in proportion to the density of states, which in doped crystals missed measurements by more, nearly always falling short, and sometimes had the wrong sign.", "Doping only moves the Fermi level in the static crystal's bands, which is crude at 10²¹ per cm³. Phonon drag and polarons are left out, and whether the crystal can be so doped or so heated isn't calculated.", "The remaining notes are on the crystal's structure and ground state.", "The gap in r²SCAN is typically 20 to 30% too narrow, by our tests."], "caution": "Some of these results are doubtful; see the notes after them.", "structure": {"cell": {"a": 5.361, "c": 10.105}, "sites": [["Mg", "4a", 0, 0, 0], ["Be", "4b", 0, 0, 0.5], ["S", "8d", 0.2986, 0.25, 0.125]], "relaxed_in": "r²SCAN", "starting_structure": "a calculated one from the Alexandria database"}, "values": {"net_doping_per_cm3": [1e+18, 1e+19, 1e+20, 1e+21], "seebeck_coefficient_microvolt_per_K": {"300 K": [-380, -191, -57, null], "600 K": [-470, -275, -108, null], "900 K": [-527, -331, -155, null]}, "seebeck_coefficient_with_scattering_by_density_of_states_microvolt_per_K": {"300 K": [-331, -150, -37, null], "600 K": [-421, -229, -72, null], "900 K": [-472, -277, -101, null]}, "seebeck_coefficient_by_axis_microvolt_per_K": {"a": {"300 K": [-379, -191, -57, null], "600 K": [-469, -274, -107, null], "900 K": [-525, -329, -152, null]}, "c": {"300 K": [-381, -193, -59, null], "600 K": [-472, -278, -111, null], "900 K": [-533, -337, -163, null]}}, "conductivity_over_relaxation_time_1e18_per_ohm_m_s": {"300 K": [0.068, 0.67, 6.5, null], "600 K": [0.066, 0.66, 6.4, null], "900 K": [0.065, 0.64, 6.3, null]}, "conductivity_over_relaxation_time_by_axis_1e18_per_ohm_m_s": {"a": {"300 K": [0.072, 0.72, 6.8, null], "600 K": [0.07, 0.7, 6.7, null], "900 K": [0.068, 0.68, 6.6, null]}, "c": {"300 K": [0.058, 0.58, 5.7, null], "600 K": [0.057, 0.57, 5.7, null], "900 K": [0.057, 0.57, 5.6, null]}}, "fermi_level_above_the_conduction_band_bottom_eV": {"300 K": [-0.05, 0.02, 0.18, null], "600 K": [-0.15, -0.02, 0.17, null], "900 K": [-0.28, -0.09, 0.15, null]}, "conductivity_mass_in_electron_masses": {"300 K": [0.42, 0.42, 0.44, null], "600 K": [0.43, 0.43, 0.44, null], "900 K": [0.44, 0.44, 0.45, null]}, "seebeck_mass_in_electron_masses": {"300 K": [0.41, 0.41, 0.42, null], "600 K": [0.42, 0.42, 0.43, null], "900 K": [0.43, 0.44, 0.46, null]}, "highest_power_factor_over_relaxation_time_1e10_W_per_m_K2_s": {"300 K": 3.6, "600 K": 14, "900 K": 30}, "doping_at_that_power_factor_per_cm3": {"300 K": 5e+20, "600 K": 6e+20, "900 K": 6e+20}, "seebeck_coefficient_at_that_power_factor_microvolt_per_K": {"300 K": -34, "600 K": -66, "900 K": -92}, "with_a_coefficient_of_at_least_100_microvolt_per_K": {"highest_power_factor_over_relaxation_time_1e10_W_per_m_K2_s": {"300 K": 2.7, "600 K": 7.6, "900 K": 22}, "doping_at_that_power_factor_per_cm3": {"300 K": 2e+19, "600 K": 7e+19, "900 K": 4e+20}, "seebeck_coefficient_at_that_power_factor_microvolt_per_K": {"300 K": -129, "600 K": -127, "900 K": -100}}, "gap_of_these_bands_eV": 3.64}, "ground_state": {"method": "r²SCAN", "program": "dft", "energy_above_hull_meV_per_atom": 63, "magnetic_order": "none"}, "notes_on_the_results": {"notes": ["The bands have a gap of 3.64 eV, against a gap of 3.66 eV without spin–orbit coupling.", "Within 0.3 eV of their bottom, the conduction bands have minima at Γ (one valley).", "A null Seebeck coefficient at one doping is where the Fermi level would lie over 0.5 eV beyond the gap, which wasn't calculated.", "The highest power factor is sought among the dopings of 10¹⁷ to 10²¹ per cm³ that give the coefficient the carriers' own sign, and leave the Fermi level within 0.5 eV of the gap. At 300, 600 and 900 K it is still rising at one of those limits. At 300, 600 and 900 K its coefficient is under 100 μV/K in size, so the carriers' own conduction of heat would leave a poor thermoelectric."]}, "run_times": {"this_property": ["r²SCAN+SOC single point with band energies, 3 runs (8 atoms, 75 k-points): from 7 s (bands at 30 k-points) to 11 s (bands at 74 k-points) on 16 vCPUs (AMD EPYC), summing to 28 s.", "BoltzTraP2, band interpolation and Boltzmann transport (8 atoms, 18 bands, 155 irreducible k-points): 7 s on 4 vCPUs (AMD EPYC).", "BoltzTraP2, band interpolation and search for valleys (8 atoms, 18 bands, 155 irreducible k-points): 3 s on 4 vCPUs (AMD EPYC).", "Together these used 8.1 vCPU-minutes."]}}